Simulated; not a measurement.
{"formula": "YSc3Ni8", "space_group": "P3m1", "property": "Bader charges", "method": {"name": "r²SCAN, with Bader's analysis of the density", "program": "our DFT code", "known_error": "In our tests on over 100 crystals, our DFT code's and VASP's mean charges of an element differed by 0.01 e in the median, and by about 0.3 e at most, in perchlorates, where our DFT code's match a calculation with all the electrons."}, "notes": ["Sites are numbered by element in the order of the structure's list, and are given only where an element's atoms differ by 0.05 e or more.", "A Bader charge is not an oxidation state: in a salt it's usually smaller, and in an alloy it also counts how the atoms share the space.", "Our own script averages the atoms' charges, and gives any maximum of the density on a bond between two like atoms of a non-metal or metalloid to those atoms.", "Electrons between the atoms, as in an electride, count as an atom's unless the density has a maximum there."], "structure": {"cell": {"a": 4.906, "c": 7.984}, "sites": [["Y", "1a", 0, 0, 0], ["Sc", "1a", 0, 0, 0.38], ["Sc", "1b", "1/3", "2/3", 0.4933], ["Sc", "1b", "1/3", "2/3", 0.859], ["Ni", "1c", "2/3", "1/3", 0.4323], ["Ni", "1c", "2/3", "1/3", 0.933], ["Ni", "3d", 0.499, 0.501, 0.1888], ["Ni", "3d", 0.8328, 0.1672, 0.6794]], "relaxed_in": "r²SCAN", "starting_structure": "a calculated one from the Alexandria database"}, "values": {"mean_charges_e": {"Y": 1.5, "Sc": 1.49, "Ni": -0.75}, "charges_of_unlike_sites_e": {"Ni1": -0.7, "Ni2": -0.73, "Ni3": -0.74, "Ni4": -0.78}, "mean_basin_volumes_Å3": {"Y": 14.1, "Sc": 10.9, "Ni": 15.0}}, "ground_state": {"method": "r²SCAN", "program": "our DFT code", "energy_above_hull_meV_per_atom": 27, "magnetic_order": "none"}, "run_times": {"this_property": ["Our DFT code, r²SCAN single point with Bader charges (12 atoms, 700 k-points): 73 s on 4 vCPUs (AMD EPYC)."]}}